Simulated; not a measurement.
{"fragment": "cyclo[CH(O)CHCHCH2CHCH]", "formula": "C6H7O", "face": "Rh(100)", "about": "Part of a network of reactions for the thermal atomic layer deposition of Rh on itself. The slab was cut from the crystal at rev-vdW-DF2's lattice (a = 3.811 Å), and is 7.6 Å thick, with its lowest 60% of atoms held. In rev-vdW-DF2 its surface energy is 14% above that of the lowest face that was tried, (111). In rev-vdW-DF2's tests of this slab with Cl, CO and an adatom, a finer k-mesh than the energies' moved an energy of adsorption by up to 0.01 eV (0.6%), a wider cell (where the site was the same) by 0.007 eV (0.4%), and more held layers by 0.02 eV (1.1%), where the percentages are of those energies' mean size.", "method": "Plane-wave PAW DFT. rev-vdW-DF2 made the structures and vibrations, from starts that learned potentials proposed, and r²SCAN+rVV10, optB88-vdW and RPBE are single points on those structures. optB88-vdW is close kin to rev-vdW-DF2, so their agreement shows little, and RPBE has no dispersion, so it binds large fragments too weakly. A star marks what is adsorbed. Each fragment is alone in its cell on a clean face, where a film that grows is crowded and rough. Energies are electronic, with no zero-point energy unless they say so. The slab is Rh80, with its lowest 48 atoms held, in a cell of 1.16 nm² by 25 Å, with a dipole correction. Its k-mesh is 2×2 shifted for structures and 3×3 for energies, which are extrapolated from a Gaussian smearing of 0.2 eV. Each energy had a search for lower electronic states. rev-vdW-DF2's also tested for a magnet, and the other methods have spin only where it found one. Free molecules and solids were relaxed in rev-vdW-DF2 too, in cells and meshes of their own, and each method has one cutoff for them and the slab. Atoms count as bonded within 1.22 times the sum of their covalent radii plus 0.1 Å, and hollows of different stacking aren't told apart. Wavenumbers are with the slab held still, so by the reduced mass the stretch of a bond to one of its atoms is too low, by up to about half where that atom is much the lighter.", "search": "The learned potential PET-MAD relaxed 112 starts, which were made by docking it at random sites. It then tried 96 changes to the lowest. Another learned potential relaxed 144 more starts. DFT relaxed 3 of the proposed structures.", "known_errors": ["Against 9 binding energies of H, O and small molecules on Ru, Rh and Ir, derived from measurements, the mean absolute error was 0.33 eV (29% of the mean size) in rev-vdW-DF2, 0.49 (43%) in r²SCAN+rVV10, 0.33 (29%) in optB88-vdW and 0.29 (25%) in RPBE. In rev-vdW-DF2, all of them were too strong. RPBE's error is mostly that of NH₃ and two alkanes, which it binds too weakly or not at all. In rev-vdW-DF2, 7 differences between them of over 0.2 eV (0.61 on average) were 25% off, and 100% had the right sign. So rev-vdW-DF2 missed our pass mark (0.2 eV and 25%, with differences under 50% off and 85% right in sign). Trends between faces are barely tested. No measured case had a halogen, a precursor or a large ligand, or was on Mo or a compound.", "A random 75 early fragments were searched again, about three times as hard and from another seed. In rev-vdW-DF2 that found a state over 0.1 eV lower (3% of a mean formation energy) in 6 of them, by at most 0.8 eV. The larger ones among them had had about 50 to 65 starts on PET-MAD, where later ones have 112."], "first_starts_that_became_something_else_on_PET-MAD": {"cyclo[C(O)CHCHCH2CHCH]* + H*": 25, "cyclo[CCH2CHCHCH(O)CH]* + H*": 6, "cyclo[CCH(O)CHCHCH2CH]* + H*": 5, "cyclo[C(O)CCHCH2CHCH]* + 2 H*": 2, "others": 3}, "formation_energy_eV": {"reaction": "H2O(g) + 6 CH4(g) → cyclo[CH(O)CHCHCH2CHCH]* + 9.5 H2(g)", "rev-vdW-DF2": 4.76, "r²SCAN+rVV10": 5.19, "optB88-vdW": 4.74, "RPBE": 7.52, "range": "2.78 eV, 50% of their mean size (0.45 eV without RPBE)", "signs": "agree"}, "in_rev-vdW-DF2": {"bonded": "O to 2 Rh; C to 1 Rh (×4)", "bonds_to_the_slab_Å": {"O1–Rh(s)": [2.09, 2.09], "C4–Rh(s)": [2.16], "C6–Rh(s)": [2.19], "C11–Rh(s)": [2.19], "C13–Rh(s)": [2.16]}, "own_bonds_Å": {"O1–C2": 1.45, "C2–C4": 1.51, "C4–C6": 1.42, "C6–C8": 1.51, "C8–C11": 1.51, "C2–C13": 1.51, "C11–C13": 1.42}, "bader_charge_e": -0.55, "bader_charges_e": {"O1": -0.91, "C2": 0.47, "C4": -0.1, "C6": -0.09, "C8": 0.05, "C11": -0.09, "C13": -0.1}, "work_function_eV": {"clean": 5.37, "with_it": 4.53}, "d_band_centre_of_the_bonded_atoms_when_clean_eV": -1.69, "largest_move_of_a_slab_atom_Å": 0.18, "wavenumbers_cm-1": "96 102 177 225 318 331 348 421 434 481 484 530 635 767 781 796 841 872 901 913 926 944 993 1051 1120 1128 1138 1231 1277 1295 1310 1351 1386 1399 1439 2826 2829 2840 3023 3023 3039 3040", "poses_and_their_eV_above_it_on_the_structures_mesh": [["O to 2 Rh; C to 1 Rh (×4)", 0.0], ["O to 2 Rh; C to 1 Rh (×4); H to 1 Rh", 0.64]], "structure_Å": "O1 0.00 0.00 1.61; C2 0.00 1.19 2.43; H3 0.00 0.82 3.48; C4 1.26 1.99 2.19; H5 2.19 1.45 2.43; C6 1.26 3.41 2.26; H7 2.20 3.90 2.52; C8 0.00 4.14 2.65; H9 0.00 4.27 3.76; H10 0.00 5.18 2.25; C11 -1.25 3.41 2.26; H12 -2.19 3.91 2.52; C13 -1.26 1.99 2.19; H14 -2.18 1.46 2.43; Rh(s) -1.40 0.00 0.06; Rh(s) 1.40 0.00 0.06; Rh(s) 1.39 2.75 0.18; Rh(s) -1.38 2.75 0.18"}, "run_times": ["a search for a fragment's poses with the learned potential PET-MAD (94 atoms): 977 s on 16 vCPUs (Intel Xeon).", "relaxations with a learned potential, and not DFT (94 atoms): 34 s on one shared H100.", "rev-vdW-DF2 relaxation of a slab, 4 runs (80 to 94 atoms): 67 to 351 s each on 16 vCPUs (AMD EPYC, Intel Xeon).", "rev-vdW-DF2 single point on a slab, with a search for lower electronic states, 3 runs (80 to 94 atoms): 36 to 509 s each on 16 vCPUs (AMD EPYC).", "r²SCAN+rVV10 single point on a slab, with a search for lower electronic states, 2 runs (80 to 94 atoms): 157 to 304 s each on 16 vCPUs (AMD EPYC, Intel Xeon).", "optB88-vdW single point on a slab, with a search for lower electronic states, 2 runs (80 to 94 atoms): 129 to 254 s each on 16 vCPUs (Intel Xeon).", "RPBE single point on a slab, with a search for lower electronic states, 2 runs (80 to 94 atoms): 62 to 153 s each on 16 vCPUs (AMD EPYC, Intel Xeon).", "rev-vdW-DF2 force constants of an adsorbate by finite differences in the DFT code, 3 runs (94 atoms): 532 to 728 s each on 16 vCPUs (AMD EPYC, Intel Xeon)."]}